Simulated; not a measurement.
{"formula": "AlAs", "space_group": "F-43m", "property": "doping limits", "method": {"name": "r²SCAN supercells of the charged native defects, at one k-point, corrected for their size, and set against HSE06's band edges, with the energies of some that come near setting a limit from a larger supercell of 128 atoms", "program": "VASP 6.6.1, with our DFT code for the band edges and the permittivity, and pydefect 0.10.1 for the correction", "known_error": "Where two crystals' limits differed by 0.75 eV or more, the one with the lower value had reached the higher measured carrier density in 26 of 26 p-type pairs, mostly against three oxides, and 36 of 47 n-type ones, and in wide gaps the limits can be too hopeful by 0.7 eV or more."}, "notes": ["The limits are from vacancies of Al and As; interstitial Al and As; the antisites As on Al and Al on As. Net charges are in brackets, with any spin. With its electrons paired, each is taken at its usual charges, or, if it has none, at growing charges of both signs, up to one that is too great for it, and beyond 4 only as far as its ions' full charges lead. Unpaired electrons are tried where one of those states has a level for them. A listed state needn't be the defect's stable one anywhere in the gap, and at a high charge may include carriers that the host traps beside it. The supercell has 54 atoms, and its images lie 12.0 Å apart. There, at one mean-value k-point, away from Γ, VASP relaxed 42 defect structures with PBEsol, and then, with r²SCAN, each defect's best at each charge that it held. A relaxation stops, often at its first step in the second functional, once it is predicted to gain under 4 meV more in the first or 8 meV in the second, and that gain is counted. One that runs out of steps may have up to 50 meV left. The size correction (after Kumagai and Oba) uses a static permittivity of 10.2.", "A limit is the Fermi level at which the first of these native defects costs nothing, and says nothing of whether a dopant dissolves or is shallow.", "The remaining notes are on the crystal's structure and ground state.", "The gap in r²SCAN is typically 20 to 30% too narrow, by our tests."], "structure": {"cell": {"a": 5.678}, "sites": [["Al", "4a", 0, 0, 0], ["As", "4c", 0.25, 0.25, 0.25]], "relaxed_in": "r²SCAN", "starting_structure": "a measured one from the Crystallography Open Database"}, "values": {"host_band_gap_eV": 2.09, "p_type_limit_above_valence_band_eV": -0.33, "n_type_limit_below_conduction_band_eV": -0.57, "growth_for_these_limits": "the best for each doping"}, "ground_state": {"method": "r²SCAN", "program": "our DFT code", "energy_above_hull_meV_per_atom": 0, "magnetic_order": "none"}, "notes_on_the_results": {"notes": ["Aligned by the mean electrostatic potential, HSE06's valence-band top lies 0.24 eV below r²SCAN's, and its conduction-band bottom 0.05 eV above r²SCAN's, whose gap is 1.81 eV with the supercell's settings. The chemical potentials are bounded by the crystal's competing phases, calculated in our DFT code with r²SCAN at 0 K. Any lower form of its own formula is ignored.", "With r²SCAN, VASP also relaxed the defects that come within 0.2 eV of setting a limit in a larger supercell, of 128 atoms whose images lie 16.1 Å apart, and corrected them likewise. That changed their energies by −0.13 eV for interstitial Al (3+), −0.04 eV for As on Al (2+) and −0.05 eV for the Al vacancy (3−). The results include those changes, while the structures and the other defects' energies are the first cell's. The first cell alone gave a p-type limit of −0.37 eV and an n-type limit of −0.59 eV. In our tests, doubling the cell once more moved such defects' pinning levels by 0.03 eV on average, either way, and by 0.16 at most.", "p-type limit: −0.33 eV, counted from the valence-band top into the gap, and so inside the band. Only with the Fermi level there would interstitial Al (3+) and As on Al (2+) cost nothing. This is in the growth that favours p-type doping most, with chemical potentials, counted from the elements at 0 K, of −0.82 eV for Al and −0.43 eV for As.", "In that growth, with the Fermi level at the valence-band top, the formation energies, in the order in which the donors would pin it, are 1.00 eV for interstitial Al (3+), 0.66 eV for As on Al (2+), 1.82 eV for interstitial Al (2+, spin 1/2), 2.85 eV for interstitial As (3+), 1.19 eV for As on Al (+, spin 1/2), 2.97 eV for interstitial As (2+, spin 1/2), 2.75 eV for the As vacancy (+) and 3.01 eV for interstitial As (+). Interstitial Al (3+) has 4 As at 2.45 Å.", "n-type limit: −0.57 eV, counted from the conduction-band bottom into the gap, and so inside the band. Only with the Fermi level there would the Al vacancy (3−) cost nothing. This is in the growth that favours n-type doping most, with chemical potentials, counted from the elements at 0 K, of 0.00 eV for Al and −1.25 eV for As, in equilibrium with elemental Al.", "In that growth, with the Fermi level at the conduction-band bottom, the formation energies, in the order in which the acceptors would pin it, are 1.71 eV for the Al vacancy (3−), 1.87 eV for Al on As (2−), 3.96 eV for the As vacancy (4−, spin 1/2), 3.08 eV for the As vacancy (3−), 2.17 eV for the Al vacancy (2−, spin 1/2), 2.82 eV for the As vacancy (2−, spin 1/2), 2.01 eV for Al on As (−, spin 1/2), 6.41 eV for interstitial As (3−), 2.72 eV for the As vacancy (−), 5.69 eV for interstitial As (2−, spin 1/2) and 3.87 eV for interstitial As (−). Where a defect costs more at a greater charge, by these energies it never takes that charge with the Fermi level in the gap. Around the Al vacancy (3−), its 4 nearest As (at first 2.46 Å away) move about 0.2 Å inwards.", "The As vacancy (3+) and the As vacancy (2+) are left out, since each doesn't hold that charge here, and takes electrons from the valence band or from distant atoms. Whether a defect holds a charge was tested only in PBEsol or r²SCAN, so a state that is left out might be held with the Fermi level between r²SCAN's band edge and HSE06's. The p-type limit lies beyond r²SCAN's own band edge, so such a state could pin the Fermi level sooner."]}, "run_times": {"this_property": ["Our DFT code, r²SCAN single point (2 atoms, 6×6×6 k-mesh): 4 s on 4 vCPUs (AMD EPYC).", "Our DFT code, HSE06 single point with band energies (2 atoms, 6×6×6 k-mesh, bands at 1 k-point): 5 s on 16 vCPUs (AMD EPYC).", "Our DFT code, r²SCAN single point with band energies (2 atoms, 7×7×7 k-mesh, bands at 4 k-points): 5 s on 4 vCPUs (AMD EPYC).", "Our DFT code, r²SCAN DFPT Γ-point phonons, permittivity and Born charges with their ground state (2 atoms, 7×7×7 k-mesh, 7×7×7 k-mesh for the density and further k-points of its own for the field's response): 6 s on 4 vCPUs (AMD EPYC).", "pydefect, finite-size charge corrections, 64 runs: 2 to 3 s each on 4 vCPUs (Intel Xeon), summing to 2.3 min.", "Its runs, timed or not, include those on the perfect crystal, and any on an element, but not those behind its hull of competing phases."]}}